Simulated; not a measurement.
{"material": "amorphous SiO₂/largely crystalline HfO₂ with an oxide layer of 50% B and 50% La", "family": "dipole layers between amorphous silica and largely crystalline hafnia", "design": {"dopant": "B", "codopant": "La", "share": 50}, "added_cations_1e14_per_cm2": {"B": 3.63, "La": 3.63}, "method": "Learned potentials made this structure. NEP89 quenched the two films, and PET-MAD relaxed them, and then, with every mass set to 25 u, melted the middle of the stack at 5000 K, held it at 3200 K for 4.5 ps, cooled it to 1400 K in 9 ps and then to 100 K, and relaxed it. r²SCAN at 500 eV (PAW, Γ point, dipole correction) then relaxed it for up to 12 steps, towards 0.12 eV/Å. Atoms tagged 0 stayed where the potentials put them, and those tagged 2 moved as one body. The undoped stacks' and crystalline oxides' values were calculated beforehand in the DFT code, with the same PAW files. A threshold shift is the vacuum step of a blank, which is the same stack with a layer of HfO₂, less this stack's.", "check_against_measurements": "This method missed its check: for six elements, differences between mean shifts were 0.32 V off, where 0.25 was allowed and predicting no change gives 0.44. That supports a large change's direction, and not its size. The other quantities are unchecked.", "limits": "There is no silicon channel, gate metal or fixed charge, and the layer was put at the interface by hand. The potentials have no explicit long-range electrostatics. PET-MAD's energies favour large dipoles more than r²SCAN's do, so it probably exaggerates differences between layers. The slab's free faces can set its gap. The melt's height is fixed by an assumed volume for each oxide, which the added thickness mostly repeats.", "note": "This is one small glass. Its step scatters from glass to glass by 0.6 to 1.2 V, depending on the layer, so only the mean of many is a prediction. A state's shares are as the DFT code divides it among the atoms, and another division would give other shares.", "zero_of_the_shifts": "The blank only adds HfO₂ to HfO₂, which should shift nothing, yet its vacuum step lies 0.26 ± 0.05 V from that of the stack with no layer, for an unknown cause. So the zero of these shifts is unsure by about that much, and those from the blank were mostly more negative than the measured ones.", "threshold_shift_of_all_cells_V": {"mean": -0.439, "standard_error": 0.071, "cells": 127, "mean_from_the_stack_with_no_layer": -0.179}, "r2SCAN": {"vacuum_step_hafnia_less_silica_eV": -2.031, "slab_gap_eV": 3.526, "highest_filled_state_shares": {"O": 0.93, "Si": 0.01, "Hf": 0.0, "La": 0.04, "B": 0.02}, "lowest_empty_state_shares": {"O": 0.4, "Si": 0.0, "Hf": 0.59, "La": 0.0, "B": 0.0}, "threshold_shift_V": 0.087, "largest_force_left_eV_per_angstrom": 0.117, "dopants": {"B": {"effective_coordination_number": 2.98, "oxygen_bond_angstrom": 1.376, "share_of_its_oxygens_on_Si": 0.45, "share_of_its_oxygens_on_Hf": 0.27}, "La": {"effective_coordination_number": 5.62, "oxygen_bond_angstrom": 2.444, "share_of_its_oxygens_on_Si": 0.14, "share_of_its_oxygens_on_Hf": 0.76}}, "Si_O_Si_bridges": 45, "oxygens_on_one_Si": 7, "O_O_bonds": 0}, "structure_from_the_learned_potentials": {"cell_angstrom": [10.5, 10.5, 29.0], "elements": "O O O O O Si Si O Si Si Si Si O O O O O O Si O O O Si O Si Si O Si Si O O O O O O Si O O O O Si O O O O Si Si Si O O O Si Si Si O O O O O O O Si O O O Si O O Si Si O O Hf Hf O Hf Hf O Hf O O O O O Hf O O O O Hf O O Hf Hf Hf Hf Hf O Hf O O Hf Hf O O O O O O O O Hf O O Hf O Hf O O O O O Hf O O Hf O O O O O Hf O O O O Hf O Hf O O O Hf O O La O B O O La O O O O La O B O O B La O B", "tags": "11100010101011010011110001001100010111001110101101010011110111000111000021212112221112111112212111112221211122222222222121111112212221112112122211111111111111111111", "positions_angstrom": [[7.156, 0.702, 9.558], [0.946, 8.015, 9.216], [0.871, 9.441, 11.743], [3.056, 2.138, 5.259], [9.836, 2.84, 7.552], [6.588, 8.017, 8.508], [8.392, 8.498, 13.659], [6.633, 6.939, 7.304], [2.551, 8.228, 9.156], [5.746, 5.693, 6.816], [8.341, 3.726, 11.98], [9.728, 3.36, 5.997], [9.21, 9.928, 10.447], [3.513, 1.681, 13.456], [7.892, 8.933, 8.354], [9.804, 3.63, 11.227], [4.562, 0.267, 6.426], [6.863, 2.815, 7.492], [7.925, 6.669, 11.016], [7.433, 2.434, 11.548], [8.517, 3.642, 13.571], [6.775, 7.286, 9.99], [1.737, 2.535, 6.092], [1.404, 1.349, 7.169], [3.181, 6.99, 6.672], [0.369, 6.586, 9.759], [0.522, 5.616, 8.501], [4.098, 9.515, 7.293], [9.98, 10.24, 11.815], [1.854, 2.834, 11.856], [2.936, 9.624, 8.444], [5.341, 8.984, 8.182], [10.031, 4.957, 6.122], [10.346, 1.276, 12.128], [1.696, 6.51, 6.27], [0.434, 2.461, 11.174], [3.074, 8.291, 10.666], [1.897, 4.917, 13.252], [3.284, 7.019, 8.306], [5.412, 4.876, 8.178], [4.381, 0.53, 12.729], [0.558, 1.843, 9.662], [3.913, 5.948, 11.985], [1.871, 3.975, 6.861], [4.214, 3.882, 13.088], [6.883, 3.196, 5.897], [2.292, 6.077, 12.234], [2.632, 3.361, 13.241], [3.531, 8.483, 6.17], [2.146, 3.14, 14.823], [0.426, 2.668, 5.137], [2.315, 8.804, 11.999], [5.512, 3.273, 8.292], [0.095, 1.511, 8.124], [9.357, 6.751, 10.248], [8.067, 7.503, 12.41], [1.368, 6.022, 10.902], [2.093, 7.134, 15.765], [6.562, 4.777, 5.767], [5.212, 0.864, 11.392], [9.026, 9.863, 13.044], [8.405, 10.26, 9.097], [9.449, 0.382, 8.026], [4.343, 6.039, 6.092], [8.344, 2.953, 5.289], [6.375, 1.675, 10.604], [5.553, 2.811, 9.805], [3.319, 9.848, 12.622], [0.892, 5.282, 6.962], [4.426, 1.811, 6.05], [4.299, 2.592, 7.473], [5.72, 2.302, 5.202], [7.373, 1.619, 23.433], [0.345, 8.03, 19.67], [2.12, 0.476, 23.853], [0.436, 2.666, 19.705], [3.872, 1.626, 23.433], [7.035, 8.851, 14.441], [9.347, 5.167, 18.256], [2.117, 5.729, 23.861], [0.37, 2.879, 21.854], [9.12, 8.169, 23.802], [1.905, 9.279, 20.086], [4.407, 1.227, 18.978], [3.751, 2.989, 19.736], [5.625, 0.475, 23.856], [5.67, 3.705, 20.22], [7.456, 9.203, 18.153], [2.113, 1.594, 19.876], [7.368, 7.959, 19.739], [4.733, 4.618, 15.698], [0.368, 5.404, 22.046], [3.868, 6.879, 23.43], [5.677, 5.359, 17.537], [9.121, 9.537, 22.324], [0.32, 7.95, 16.201], [7.496, 2.913, 19.705], [7.196, 1.278, 18.486], [5.669, 10.327, 18.311], [10.224, 8.911, 17.918], [9.118, 5.727, 23.863], [0.369, 1.622, 23.434], [5.621, 9.54, 22.328], [6.615, 5.937, 15.858], [5.62, 5.731, 23.86], [9.097, 9.352, 20.216], [9.084, 6.782, 19.449], [2.081, 4.079, 20.251], [7.372, 0.154, 22.035], [5.619, 2.917, 23.808], [9.121, 2.914, 23.816], [2.119, 9.543, 22.324], [2.117, 8.17, 23.796], [0.369, 8.13, 21.844], [7.371, 6.876, 23.433], [0.369, 0.157, 22.038], [9.12, 4.286, 22.341], [7.379, 2.877, 21.854], [5.616, 8.172, 23.802], [4.041, 4.244, 18.17], [3.871, 8.131, 21.844], [2.661, 1.738, 16.993], [2.396, 0.319, 18.326], [0.286, 0.988, 18.094], [0.34, 3.836, 18.053], [3.598, 8.483, 16.236], [3.771, 9.229, 18.202], [7.375, 8.126, 21.846], [3.869, 5.403, 22.047], [7.507, 4.286, 18.107], [3.873, 0.157, 22.04], [5.62, 4.291, 22.338], [2.122, 2.917, 23.808], [9.532, 8.078, 14.736], [10.25, 6.133, 16.776], [5.723, 9.204, 20.155], [0.368, 6.878, 23.43], [9.163, 1.606, 19.989], [9.007, 0.106, 18.628], [9.119, 0.47, 23.854], [9.176, 4.11, 20.146], [7.372, 5.403, 22.047], [2.117, 4.29, 22.337], [3.872, 2.879, 21.851], [2.06, 7.526, 12.942], [0.798, 1.428, 15.561], [6.091, 6.566, 19.159], [5.75, 9.281, 14.331], [5.523, 0.067, 13.806], [9.275, 2.3, 15.394], [4.82, 2.093, 15.5], [5.603, 5.687, 13.674], [4.712, 8.465, 14.629], [4.202, 6.809, 17.266], [1.559, 6.738, 18.884], [2.224, 4.976, 16.653], [7.658, 5.107, 11.41], [4.599, 5.178, 12.889], [5.096, 10.377, 16.446], [6.924, 2.682, 15.089], [5.688, 5.404, 15.011], [3.71, 7.348, 19.61], [1.82, 9.637, 16.373], [8.214, 2.848, 14.712]]}, "structure_after_r2SCAN": {"cell_angstrom": [10.5, 10.5, 29.0], "elements": "O O O O O Si Si O Si Si Si Si O O O O O O Si O O O Si O Si Si O Si Si O O O O O O Si O O O O Si O O O O Si Si Si O O O Si Si Si O O O O O O O Si O O O Si O O Si Si O O Hf Hf O Hf Hf O Hf O O O O O Hf O O O O Hf O O Hf Hf Hf Hf Hf O Hf O O Hf Hf O O O O O O O O Hf O O Hf O Hf O O O O O Hf O O Hf O O O O O Hf O O O O Hf O Hf O O O Hf O O La O B O O La O O O O La O B O O B La O B", "tags": "11100010101011010011110001001100010111001110101101010011110111000111000021212112221112111112212111112221211122222222222121111112212221112112122211111111111111111111", "positions_angstrom": [[7.138, 0.698, 9.51], [0.938, 8.013, 9.212], [0.77, 9.275, 11.791], [3.056, 2.138, 5.259], [9.836, 2.84, 7.552], [6.588, 8.017, 8.508], [8.353, 8.389, 13.614], [6.633, 6.939, 7.304], [2.542, 8.226, 9.146], [5.746, 5.693, 6.816], [8.314, 3.662, 11.963], [9.728, 3.36, 5.997], [9.175, 9.926, 10.446], [3.629, 1.631, 13.447], [7.892, 8.933, 8.354], [9.802, 3.53, 11.274], [4.562, 0.267, 6.426], [6.863, 2.815, 7.492], [7.906, 6.605, 10.964], [7.415, 2.363, 11.537], [8.419, 3.603, 13.563], [6.756, 7.252, 9.97], [1.737, 2.535, 6.092], [1.404, 1.349, 7.169], [3.181, 6.99, 6.672], [0.357, 6.584, 9.753], [0.522, 5.616, 8.501], [4.098, 9.515, 7.293], [9.928, 10.154, 11.828], [1.866, 2.708, 11.826], [2.936, 9.624, 8.444], [5.341, 8.984, 8.182], [10.031, 4.957, 6.122], [10.37, 1.169, 12.157], [1.696, 6.51, 6.27], [0.428, 2.367, 11.19], [3.048, 8.276, 10.661], [1.98, 4.83, 13.209], [3.284, 7.019, 8.306], [5.412, 4.876, 8.178], [4.378, 0.438, 12.668], [0.545, 1.791, 9.669], [3.918, 5.923, 11.868], [1.871, 3.975, 6.861], [4.226, 3.775, 12.783], [6.883, 3.196, 5.897], [2.316, 6.022, 12.202], [2.696, 3.257, 13.157], [3.531, 8.483, 6.17], [2.122, 2.993, 14.709], [0.426, 2.668, 5.137], [2.267, 8.742, 11.993], [5.512, 3.273, 8.292], [0.095, 1.511, 8.124], [9.334, 6.735, 10.203], [8.025, 7.434, 12.352], [1.323, 6.012, 10.92], [2.111, 6.793, 15.599], [6.562, 4.777, 5.767], [5.2, 0.775, 11.328], [8.952, 9.796, 13.048], [8.397, 10.263, 9.082], [9.449, 0.382, 8.026], [4.343, 6.039, 6.092], [8.344, 2.953, 5.289], [6.352, 1.637, 10.575], [5.544, 2.798, 9.804], [3.177, 9.892, 12.581], [0.892, 5.282, 6.962], [4.426, 1.811, 6.05], [4.299, 2.592, 7.473], [5.72, 2.302, 5.202], [7.401, 1.16, 23.215], [0.382, 7.595, 19.466], [2.148, 0.017, 23.635], [0.464, 2.25, 19.473], [3.9, 1.167, 23.215], [7.019, 8.699, 14.445], [9.38, 4.748, 18.012], [2.145, 5.27, 23.643], [0.397, 2.42, 21.636], [9.148, 7.71, 23.584], [1.933, 8.844, 19.888], [4.44, 0.836, 18.696], [3.788, 2.569, 19.499], [5.652, 0.016, 23.638], [5.697, 3.273, 20.015], [7.492, 8.78, 17.957], [2.142, 1.175, 19.651], [7.419, 7.519, 19.523], [4.808, 4.31, 15.43], [0.395, 4.945, 21.828], [3.896, 6.42, 23.212], [5.737, 4.982, 17.289], [9.148, 9.078, 22.106], [0.346, 7.618, 16.016], [7.52, 2.505, 19.481], [7.204, 0.857, 18.298], [5.696, 9.89, 18.135], [10.281, 8.526, 17.75], [9.146, 5.268, 23.645], [0.397, 1.163, 23.216], [5.649, 9.081, 22.11], [6.708, 5.597, 15.651], [5.648, 5.272, 23.642], [9.126, 8.921, 20.012], [9.123, 6.355, 19.23], [2.125, 3.653, 20.019], [7.4, -0.305, 21.817], [5.647, 2.458, 23.59], [9.149, 2.455, 23.598], [2.147, 9.084, 22.106], [2.144, 7.711, 23.578], [0.397, 7.671, 21.626], [7.398, 6.417, 23.215], [0.397, -0.302, 21.82], [9.147, 3.827, 22.123], [7.407, 2.418, 21.636], [5.644, 7.713, 23.584], [4.152, 3.763, 17.883], [3.898, 7.672, 21.626], [2.668, 1.358, 16.788], [2.39, -0.094, 18.085], [0.293, 0.61, 17.881], [0.386, 3.45, 17.836], [3.62, 8.116, 16.028], [3.78, 8.834, 17.997], [7.402, 7.667, 21.628], [3.897, 4.944, 21.829], [7.533, 3.878, 17.892], [3.901, -0.302, 21.822], [5.648, 3.832, 22.12], [2.15, 2.458, 23.59], [9.538, 7.905, 14.607], [10.238, 5.806, 16.579], [5.743, 8.76, 19.944], [0.396, 6.419, 23.212], [9.186, 1.187, 19.784], [9.031, -0.306, 18.44], [9.146, 0.012, 23.636], [9.21, 3.683, 19.921], [7.4, 4.944, 21.829], [2.145, 3.831, 22.119], [3.9, 2.42, 21.633], [2.105, 7.46, 12.949], [0.805, 1.19, 15.348], [6.126, 6.149, 18.949], [5.721, 9.086, 14.251], [5.497, -0.131, 13.708], [9.34, 2.2, 15.268], [4.881, 1.783, 15.526], [5.657, 5.506, 13.472], [4.691, 8.214, 14.394], [4.266, 6.438, 17.045], [1.608, 6.321, 18.671], [2.254, 4.669, 16.48], [7.674, 5.035, 11.339], [4.622, 5.07, 12.678], [5.138, 9.941, 16.263], [6.968, 2.411, 15.064], [5.767, 5.116, 14.778], [3.764, 6.958, 19.39], [1.835, 9.289, 16.184], [8.222, 2.707, 14.65]]}, "run_times": ["melt and quench of 2 cells with the learned potential PET-MAD, 64 runs (164 atoms): 2,577 to 6,967 s each on 4 vCPUs (AMD EPYC, Intel Xeon).", "r²SCAN relaxation, 128 runs (164 atoms): 108 to 1,309 s each on 16 vCPUs (AMD EPYC, Intel Xeon).", "HSE06 single point, 4 runs (164 atoms): 462 to 639 s each on 16 vCPUs (AMD EPYC)."]}